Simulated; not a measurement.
{"formula": "Rh6Zn2B", "space_group": "Fm-3m", "property": "orbital make-up of the electronic states", "method": {"name": "r²SCAN, with Löwdin's projections of the states", "program": "our DFT code", "known_error": "In our tests on 61 crystals, our DFT code and VASP agreed within 0.05 eV on a centre and 1 point on a share nine times in ten, but another choice of orbitals often changes a share by 10 to 60% of itself, and typically moves a centre by 0.1 eV, or by 0.3 for an early metal's d and 0.7 for a metal's p."}, "notes": ["Our DFT code projects the states on free atoms' orbitals, made orthogonal by Löwdin's method, and our own script averages over energy, so counts and shares are approximate.", "A shell's centre is the mean energy of the middle 80% of its filled states, over all its element's atoms, and its marks are the means around their 10% and 90% points. Its count includes its share of the bonds, so a formally empty shell has one too.", "In our tests against measurement (in arXiv:1505.05245 and arXiv:2007.11150), r²SCAN put the d states of Zn and Cd 1.6 to 3.2 eV too high.", "Energies are from the Fermi level, and states are counted down to −12 eV, or −17 for Zn 3d and B 2p. A shell may have gaps between its marks, so its centre is a mean and needn't be a level. Weight in a distant band can pull a mark far out, and the centre too.", "Densities of states are of both spins, and are converged to about 5%, except beside narrow peaks and in dips. Those at the Fermi level are averaged over about 0.1 eV, so beside a steep edge they take in its tail.", "The rest of the states lies in shells that aren't named, such as most elements' outer s, or in no orbital, as between the atoms. Most metals' empty p shells aren't projected on, so their neighbours' counts and shares take in part of that weight."], "values": {"filled_shells": {"Rh 4d": {"electrons_per_atom": 8.3, "centre_eV": -2.64, "lower_mark_eV": -5.4, "upper_mark_eV": -0.6}, "Zn 3d": {"electrons_per_atom": 10.0, "centre_eV": -6.9, "lower_mark_eV": -7.1, "upper_mark_eV": -6.2}, "B 2p": {"electrons_per_atom": 2.3, "centre_eV": -5.15, "lower_mark_eV": -6.8, "upper_mark_eV": -1.9}}, "states_at_the_fermi_level_per_eV_per_atom": 0.73, "mean_states_per_eV_per_atom_in_ranges_from_the_fermi_level": {"−1.5 to 0 eV": 1.2, "−0.3 to 0 eV": 0.73, "0 to 0.3 eV": 0.65, "0 to 1.5 eV": 0.53}, "shares_at_the_fermi_level_percent": {"Rh 4d": 78, "B 2p": 2, "Zn 3d": 1, "the rest": 19}, "states_at_the_fermi_level_per_eV_per_atom_of_its_element": {"Rh 4d": 0.85, "Zn 3d": 0.028, "B 2p": 0.14}}, "structure": {"cell": {"a": 7.809}, "sites": [["Rh", "24e", 0.259, 0, 0], ["Zn", "8c", 0.25, 0.25, 0.25], ["B", "4a", 0, 0, 0]], "relaxed_in": "r²SCAN", "starting_structure": "a calculated one from the Alexandria database"}, "ground_state": {"method": "r²SCAN", "program": "our DFT code", "energy_above_hull_meV_per_atom": 63, "magnetic_order": "none"}, "notes_on_the_results": {"notes": ["Within 1.5 eV of the Fermi level the density of states, per eV and atom and averaged over about 0.1 eV, is highest (1.94) at −0.75 eV. It stays above half of that from −1.18 to −0.38 eV. Within 1.5 eV of the Fermi level it is lowest (0.082) at the upper end of that range."]}, "run_times": {"this_property": ["Our DFT code, r²SCAN single point with density of states (9 atoms, 8×8×8 k-mesh, 15×15×15 k-mesh for the density of states): 24 s on 4 vCPUs (AMD EPYC)."]}}